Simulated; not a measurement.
{"formula": "YFe3", "space_group": "P6_3/mmc", "property": "Raman spectrum", "method": {"name": "harmonic modes at Γ, from force constants by displacements in r²SCAN", "program": "The DFT code, with our own scripts for the modes and their symmetries", "known_error": "In our tests on 8 metals, half of 23 measured Raman lines were met within 2.1%, but three were 13 to 15% off."}, "notes": ["The lines' areas aren't calculated.", "Scattering by magnons is left out.", "The k-points can move a metal's low modes far: in our tests a denser mesh raised one by half in one metal, and made a large imaginary one real in another.", "The remaining notes are on the crystal's structure and ground state.", "r²SCAN puts the magnetic metals Cr, Fe and Co too low in energy beside many of their compounds, so one that has been made can seem unstable, most of all where that element is among its competing phases.", "r²SCAN can give a metal moments that are too large, or that the real one lacks, and can choose the wrong order."], "caution": "Some of these results are doubtful; see the notes after them.", "structure": {"cell": {"a": 5.187, "c": 16.257}, "sites": [["Y", "2c", "1/3", "2/3", 0.25], ["Y", "4f", "1/3", "2/3", 0.0368], ["Fe", "2a", 0, 0, 0], ["Fe", "2b", 0, 0, 0.25], ["Fe", "2d", "1/3", "2/3", 0.75], ["Fe", "12k", 0.1655, 0.331, 0.6298]], "relaxed_in": "r²SCAN", "starting_structure": "a calculated one from the Materials Project"}, "values": {"lines_allowed_by_symmetry": 14, "strongest_line_cm-1": null, "strongest_line_percent_of_area": null, "strongest_line_efficiency_1e-9_per_cm_per_sr": null, "total_efficiency_1e-9_per_cm_per_sr": null, "lines": [{"frequency_cm-1": 50, "symmetry": "E2g", "kinetic_energy_and_motion": "Fe 69%, Y 31%"}, {"frequency_cm-1": 106, "symmetry": "E2g", "kinetic_energy_and_motion": "Fe 86%"}, {"frequency_cm-1": 113, "symmetry": "E1g", "kinetic_energy_and_motion": "Fe 88%"}, {"frequency_cm-1": 147, "symmetry": "E2g", "kinetic_energy_and_motion": "Fe 100%"}, {"frequency_cm-1": 162, "symmetry": "A1g", "kinetic_energy_and_motion": "Y 100%"}, {"frequency_cm-1": 166, "symmetry": "E2g", "kinetic_energy_and_motion": "Y 53%, Fe 47%"}, {"frequency_cm-1": 178, "symmetry": "E1g", "kinetic_energy_and_motion": "Fe 65%, Y 35%"}, {"frequency_cm-1": 194, "symmetry": "E2g", "kinetic_energy_and_motion": "Y 80%, Fe 20%"}, {"frequency_cm-1": 201, "symmetry": "A1g", "kinetic_energy_and_motion": "Fe 100%"}, {"frequency_cm-1": 203, "symmetry": "E1g", "kinetic_energy_and_motion": "Fe 59%, Y 41%"}, {"frequency_cm-1": 208, "symmetry": "E1g", "kinetic_energy_and_motion": "Fe 89%"}, {"frequency_cm-1": 214, "symmetry": "E2g", "kinetic_energy_and_motion": "Fe 82%, Y 18%"}, {"frequency_cm-1": 218, "symmetry": "E2g", "kinetic_energy_and_motion": "Fe 97%"}, {"frequency_cm-1": 247, "symmetry": "A1g", "kinetic_energy_and_motion": "Fe 100%"}], "optical_modes_by_where_symmetry_allows_them": {"Raman": "3A1g + 4E1g + 7E2g", "infrared": "6A2u + 7E1u", "neither Raman nor infrared": "A1u + A2g + 6B1g + B1u + B2g + 4B2u + 5E2u"}}, "ground_state": {"method": "r²SCAN", "program": "dft", "energy_above_hull_meV_per_atom": 28, "magnetic_order": "ferrimagnetic"}, "notes_on_the_results": {"notes": ["In r²SCAN the crystal has no gap, so any laser would be in resonance.", "A separate calculation of its harmonic spectrum, by frozen waves, found no imaginary mode at its own wavevectors."]}, "run_times": {"this_property": ["r²SCAN finite-difference Γ-point phonons with their ground state (24 atoms, 300 k-points, spin-polarised): 61 min on 16 vCPUs (AMD EPYC)."]}}